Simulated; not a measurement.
{"formula": "LiCeZrN3", "space_group": "P2_1/m", "property": "relaxed structure and formation energy", "method": {"name": "r²SCAN", "program": "dft", "known_error": "On compounds other than oxides and halides in our tests, it missed measured formation enthalpies by 0.06 eV per atom and volumes by 1.6% on average. Its competing phases and elements may have used any of our builds. Put on one zero, their energies agreed within 0.13 meV per atom in nine of ten, but about one magnetic run in fifty ended in another state."}, "notes": ["A learned potential took the relaxation's first steps, and DFT finished it. No distortion of lower symmetry was looked for, except any that an order of spins or orbitals brings, so the crystal may be unstable against one.", "The hull is built from a list of measured and predicted phases of these elements, in the same method. Most of those were relaxed by a learned potential and then loosely by DFT, which in a few left the potential's cell as it was.", "In our tests the cohesive energies of 22 transition metals missed by 0.4 eV per atom on average, and a compound carries its elements' errors in proportion.", "A label such as N1 counts that element's sites, in the structure's order.", "The formation energy is relative to bcc Li, fcc Ce, ω-Zr (lower in r²SCAN than its usual form) and N₂ molecules.", "Our list of phases has no other structure of this formula, so none was compared.", "The gap in r²SCAN is typically 20 to 30% too narrow, by our tests."], "values": {"formation_energy_eV_per_atom": -1.48, "energy_above_hull_meV_per_atom": 68, "cohesive_energy_eV_per_atom": 5.75, "band_gap_eV": 1.31, "gap_is_direct": true, "least_direct_gap_eV": 1.31, "density_g_per_cm3": 5.59, "volume_Å3_per_atom": 13.88, "magnetic_order": "none", "dimensions_of_bonding": 3, "is_polar": false, "nearest_neighbours_Å": {"Li–N": 2.01, "Zr–N": 2.12, "Ce–N": 2.21}, "neighbours": {"Li": "4 N (1 at 2.01, 1 at 2.05 and 2 at 2.31 Å, the nearest two 148° apart) [LiN₄, with angles of 94, 96, 108 and 148°]", "Ce": "6 N at 2.21 to 2.63 Å, 3 Li (1 at 3.13 and 2 at 3.46 Å), 5 Zr (2 at 3.41, 2 at 3.49 and 1 at 3.56 Å) and 4 Ce (2 at 3.42 and 2 at 3.75 Å) [CeN₆ octahedron, uneven bonds, angles 79 to 112°]", "Zr": "6 N at 2.12 to 2.44 Å, 2 Li at 2.89 Å, 4 Zr (2 at 3.39 and 2 at 3.42 Å) and 5 Ce (2 at 3.41, 2 at 3.49 and 1 at 3.56 Å) [ZrN₆ octahedron, uneven bonds, angles 81 to 108°]", "N1": "3 Zr (1 at 2.36 and 2 at 2.44 Å) and 3 Ce (2 at 2.50 and 1 at 2.63 Å)", "N2": "1 Li at 2.01 Å, 2 Zr at 2.12 Å and 1 Ce at 2.21 Å", "N3": "3 Li (1 at 2.05 and 2 at 2.31 Å), 1 Zr at 2.14 Å and 2 Ce at 2.33 Å"}, "shortest_distances_of_other_pairs_Å": {"Li–Li": 2.58}, "lowest_mixture_of_other_formulas": [{"formula": "Ce3N4", "space_group": "R-3m", "share_of_atoms": 0.389, "formation_energy_eV_per_atom": -1.582, "structure_is_by_analogy": true}, {"formula": "LiZr2N3", "space_group": "Immm", "share_of_atoms": 0.333, "formation_energy_eV_per_atom": -1.701, "structure_is_by_analogy": true}, {"formula": "Li2ZrN2", "space_group": "P-3m1", "share_of_atoms": 0.278, "formation_energy_eV_per_atom": -1.313, "structure_is_from": "the Materials Project"}], "energy_above_that_mixture_meV_per_atom": 68}, "structure": {"cell": {"a": 5.982, "b": 3.422, "c": 8.376, "beta": 103.76}, "sites": [["Li", "2e", 0.1615, 0.25, 0.0554], ["Ce", "2e", 0.8471, 0.25, 0.3056], ["Zr", "2e", 0.6376, 0.25, 0.6699], ["N", "2e", 0.2573, 0.25, 0.5074], ["N", "2e", 0.4681, 0.25, 0.2186], ["N", "2e", 0.9843, 0.25, 0.8142]], "relaxed_in": "r²SCAN", "before_relaxation": {"source": "a calculated one from the Alexandria database", "space_group": "P2_1/m", "cell": {"a": 6.01, "b": 3.439, "c": 8.418, "beta": 103.29}, "sites": [["Li", "2e", 0.1628, 0.25, 0.0557], ["Ce", "2e", 0.8495, 0.25, 0.3074], ["Zr", "2e", 0.6362, 0.25, 0.6697], ["N", "2e", 0.2553, 0.25, 0.5078], ["N", "2e", 0.472, 0.25, 0.2182], ["N", "2e", 0.9827, 0.25, 0.8138]]}}, "notes_on_the_results": {"notes": ["Through its 4 N, Li shares edges with 2 Li, 1 Ce and 2 Zr, and corners with 2 Li (Li–N–Li 96°), 5 Ce and 1 Zr. Through its 6 N, Ce shares edges with 1 Li, 4 Ce and 5 Zr, and corners with 5 Li and 3 Zr. Through its 6 N, Zr shares edges with 2 Li, 5 Ce and 4 Zr, and corners with 1 Li and 3 Ce.", "No moments survive from a start with parallel spins.", "The band gap is direct, at a point near k = (0.5, 0.4, 0). Here k is in the reciprocal axes of the conventional cell."]}, "run_times": {"relaxation_and_ground_state": ["The learned potential PET-MAD, first guess at the structure, which DFT may not use (12 atoms): 9 s on 4 vCPUs (AMD EPYC).", "r²SCAN single point, 2 runs (12 atoms): 7 s (60 k-points, spin-polarised) and 9 s (240 k-points) on 4 vCPUs (AMD EPYC).", "r²SCAN relaxation (12 atoms, 60 k-points, 7 steps): 9 s on 4 vCPUs (AMD EPYC).", "r²SCAN single point with band energies (12 atoms, 60 k-points, bands at 122 k-points): 4 s on 16 vCPUs (AMD EPYC).", "r²SCAN single point with band energies, 2 runs (12 atoms, 60 k-points): 4 s (bands at 9 k-points) and 5 s (bands at 18 k-points) on 4 vCPUs (AMD EPYC).", "Together these used 3.9 vCPU-minutes."]}}